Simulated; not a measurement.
{"film": "amorphous In–Ga–Zn oxide (In:Ga:Zn = 3:1:2)", "defect": "one added H", "method": "Plane-wave PAW DFT in VASP 6.6.1, with the potentials In_d, Ga_d_GW, Zn, O and H, at 450 eV, in a periodic amorphous cell of about 72 metal atoms, made self-consistent at the one k-point (¼, ¼, ¼). Each run begins with a rough one in PBEsol, which in a charged cell gives a BRMIX warning, as it starts from neutral atoms. Every run is a single point at a structure that r²SCAN relaxed in our DFT code, in a cell that a learned potential had quenched. A defect's structure is a minimum from a search about one site. It needn't be the lowest there, nor its charge the stable one. The cell has one defect for about 100 O, and a uniform background cancels any charge. Its O are matched to the perfect film's by the least movement, which also names any vacant site, and a distance from the defect is from the nearest of that site and its H. r²SCAN and LAK are meta-GGAs, and HSE06 is a screened hybrid. A shift is a core electron's binding energy, as XPS sees it, less its element's mean in the perfect cell. An initial-state shift has no hole, and is that of the depth of r²SCAN's 1s level, for the metals too. A shift with the hole comes from the cost in total energy of taking an electron from one atom's O 1s, In 3d, Ga 2p or Zn 2p shell and out of the cell, while the valence electrons relax, without spin, and the atoms and the other core electrons are held. That cost less the 1s level's depth is set against its mean over eight O, or two atoms of that metal, drawn at random from the perfect cell, and the difference is added to the initial-state shift. A defect's cell is aligned with the perfect one on the levels of the half of the atoms that lie furthest from the defect. The atoms described are any hydroxyl's O, the nearest metal to any H on metal and, where electrons are trapped, the nearby metal or pair of metals whose spheres gain most s electrons in r²SCAN. Beside an H, those must also match the metals that hold the electrons in our DFT code. If that leaves no O or no metal, the most changed one is added, which is that within 4 Å whose 1s level the defect moves most, up or down. In, Ga and Zn count as bonded to O within 2.65, 2.35 and 2.5 Å, and to H within 2.45, 2.2 and 2.25, and H to O within 1.3.", "film's_making": "The film is modelled by 7 cubic, periodic and stoichiometric cells of 168 atoms, with no surface and no hydrogen of their own. A learned potential cooled each from a melt, at 10 K/ps from 1,900 to 700 K, at no pressure. 1 more of this film's cells was dropped for beginning to crystallise. r²SCAN relaxed the cells to zero pressure, though a cube keeps a shear stress of about 1 GPa, and aged them: it put a vacancy (neutral, and +2) or a proton at each O, or a hydride beside each metal atom, relaxed, undid that and relaxed again, and kept any form that was over 0.04 eV lower with no O–O or metal–metal bond. A wider search can still find lower ones. A sputtered or ALD film isn't made so, and its structure may differ.", "known_errors": "An initial-state shift can have the wrong sign beside a defect: in our first 450 or so defects, r²SCAN's hole added 0.4 to 1.0 eV at a hydroxyl, and took 0.3 to 1.0 eV from a metal with trapped electrons, 0.2 ± 0.1 from a hydride's metal and 0.1 ± 0.2 from an O beside a vacancy. Beside a charged defect that was alone, with no free carriers, the shifts would be roughly 0.2 eV higher for each positive charge and lower for each negative one, which can be 100% of them, and that isn't added. The few drawn atoms leave the zero of the shifts with a hole unsure by about 0.04 eV, or 8% of a shift of 0.5 eV. In five defects' cells, a cutoff of 600 eV or four k-points moved r²SCAN's shifts by at most 0.01 eV, or 2% of their mean size. Between gases, such shifts were within about 5% of those of PySCF with all electrons, though each metal had only two or three gases. No larger cell was tried, and no second code has repeated a film.", "lab_check": "Against hydroxyls' measured O 1s shifts in eight crystalline hydroxides and oxyhydroxides, r²SCAN's were 14% (0.16 eV) off on average, mostly too small, which passes our bar of 25%. LAK's and HSE06's were 12% off. In amorphous InGaZnO₄, ZnGa₂O₄ and ZnAl₂O₄, seven separations of O 1s from a metal's line, less the same in that metal's own oxide, were 92% (0.23 eV) off in r²SCAN, which misses that bar, though the sources themselves scatter by 0.1 to 0.3 eV. The shifts of metal–metal bonds in GaSe and InSe had the right sign and were 33% too small, but are too few for a test. No shift at a vacancy or a hydride was checked.", "series": "XPS shifts: added H atoms in amorphous In–Ga–Zn oxide (In:Ga:Zn = 3:1:2)", "cell": {"name": "cell 3, site 135", "atoms_with_no_defect": "In36 Ga12 Zn24 O96", "side_Å": 13.04, "film's_density_g/cm³": 6.19}, "charge": "−1", "hydrogen_is": "a hydroxyl", "atoms_within_4_Å_of_the_defect_or_described_below,_by_their_numbers_in_this_cell,_xyz_in_Å": "H 168: 0.00 0.00 0.00; O 102: 0.96 0.15 0.00; Ga 45: 1.67 0.63 -1.75; O 72: -2.12 -0.25 -1.75; In 21: 2.14 -1.73 0.47; Zn 70: 1.76 1.30 1.76; O 136: 0.86 -0.58 -2.86; O 81: 0.58 -2.04 2.20; O 91: -2.71 1.28 0.61; O 131: 0.12 2.62 1.73; Zn 65: -1.46 2.79 0.52; Ga 40: -0.98 -0.21 -3.14; O 85: 0.96 -3.14 -0.45; O 143: -1.37 2.78 -1.44; Zn 54: -0.43 -0.81 3.32; O 135: 1.54 2.33 -2.22; O 123: 3.38 0.23 -1.17; O 105: 1.01 0.73 3.50; O 97: -2.42 -2.92 0.14; O 106: 2.90 2.57 0.61; In 10: -3.16 1.69 -1.65; In 35: -3.64 -1.35 -0.73; In 33: -0.19 -3.80 1.13; In 5: 4.37 -0.42 2.59", "about_this_form": ["In r²SCAN this form's highest filled level lies over the conduction edge or within 0.3 eV of it, so in a larger cell the band may take its electrons.", "Its H is bonded as at charge +1, and metals nearby trap the two further electrons. Except in Ga-rich films with no In, such forms nearly always lie over their site's form at +1 in HSE06, even with the Fermi level at the conduction edge."], "atoms": [{"line": "O 1s of atom 102", "is": "a hydroxyl's O", "neighbours_(and_how_many_O_each_metal_has)": "Ga at 1.94 Å (4 O), Zn at 2.25 Å (4 O), In at 2.27 Å (5 O); H at 0.974 Å", "from_the_defect_Å": 0.97, "in_the_perfect_film": "Ga at 1.85 Å (4 O), Zn at 1.94 Å (4 O), In at 2.06 Å (5 O)", "moved_from_there_Å": 0.63, "initial-state_shift_in_r²SCAN_eV": 1.83, "of_which_the_change_from_the_perfect_film_eV": 1.6, "shift_with_the_hole_eV": {"r²SCAN": 2.4, "LAK": 2.48, "HSE06": 2.4}}, {"line": "In 3d of atom 5", "is": "a metal with a share of the trapped electrons", "neighbours": "O at 2.18, 2.18, 2.25, 2.38 and 2.52 Å; nearest metal Zn at 3.23 Å", "from_the_defect_Å": 5.09, "in_the_perfect_film": "O at 2.13, 2.21, 2.22, 2.23, 2.28 and 2.38 Å; nearest metal Zn at 3.01 Å", "moved_from_there_Å": 2.64, "s_electrons_gained_in_r²SCAN": 0.14, "initial-state_shift_in_r²SCAN_eV": 0.34, "of_which_the_change_from_the_perfect_film_eV": -0.09, "shift_with_the_hole_eV": {"r²SCAN": -0.6, "LAK": -0.61, "HSE06": -0.75}}], "other_atoms_within_4_Å": {"columns": "the atom (and its neighbours), its distance from the defect in Å, its initial-state shift in r²SCAN, and the change in that from the perfect film, in eV", "rows": ["Ga 45 (4 O) 2.50 0.60 0.52", "O 72 (In2Ga) 2.76 -0.13 -0.02", "In 21 (5 O) 2.80 0.56 0.58", "Zn 70 (4 O) 2.81 0.87 0.61", "O 136 (Ga3) 3.04 0.81 0.00", "O 81 (In2Zn2) 3.05 -0.12 0.00", "O 91 (In2Zn) 3.06 -0.74 -0.03", "O 131 (GaZn3) 3.15 0.53 0.00", "Zn 65 (4 O) 3.20 -0.31 0.02", "Ga 40 (4 O) 3.29 -0.02 0.04", "O 85 (In3) 3.31 -0.40 0.03", "O 143 (In2Zn, was In3Zn) 3.42 -0.88 -0.18", "Zn 54 (5 O, was 3 O) 3.44 0.29 -0.44", "O 135 (In2Ga) 3.57 0.14 0.21", "O 123 (InGa2) 3.59 0.88 0.44", "O 105 (InGaZn2) 3.72 0.02 0.09", "O 97 (In3Zn, was In2Zn) 3.79 -0.05 0.22", "O 106 (InGaZn2) 3.92 0.95 -0.01", "In 10 (6 O) 3.94 -0.28 0.09", "In 35 (5 O) 3.95 0.39 0.19", "In 33 (6 O, was 5 O) 3.97 -0.14 0.10"]}, "initial-state_shifts_in_r²SCAN_of_the_cell's_95_O_other_than_a_hydroxyl's": {"mean_change_from_the_perfect_film_of_the_12_within_4_Å_eV": 0.06, "greatest_eV": {"here": 0.95, "at_the_same_sites_in_the_perfect_film": 0.95}, "number_over_+0.8_eV": {"here": 4, "at_the_same_sites_in_the_perfect_film": 2}}, "rough_addition_to_the_shifts_beside_the_defect_if_it_were_alone,_with_no_background_or_free_carriers,_as_a_point_charge_in_the_film's_calculated_static_permittivity_eV": -0.19, "mean_seconds_for_one_hole_on_16_vCPUs,_with_the_last_two_starting_from_r²SCAN's_orbitals": {"the start in PBEsol": 299, "r²SCAN": 525, "LAK": 715, "HSE06": 3204}, "run_times": ["r²SCAN ground state, with core levels and field gradients, in VASP, 2 runs (168 to 169 atoms): 530 to 761 s each on 16 vCPUs (AMD EPYC, Intel Xeon).", "single points with a core hole in r²SCAN, then LAK, then HSE06, in VASP, 2 runs (169 atoms): 4,619 to 4,872 s each on 16 vCPUs (AMD EPYC, Intel Xeon).", "LAK ground state, with core levels and field gradients, in VASP (169 atoms): 864 s on 16 vCPUs (AMD EPYC).", "HSE06 ground state, with core levels and field gradients, in VASP (169 atoms): 3,862 s on 16 vCPUs (AMD EPYC)."]}